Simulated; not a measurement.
{"formula": "Ba2Mg3Zn4", "space_group": "Cmce", "property": "relaxed structure and formation energy", "method": {"name": "r²SCAN", "program": "dft", "known_error": "On alloys and other crystals with few anions or none in our tests, it missed measured formation enthalpies by 0.05 eV per atom and volumes by 1.5% on average. Its competing phases and elements may have used any of our builds. Put on one zero, their energies agreed within 0.13 meV per atom in nine of ten, but about one magnetic run in fifty ended in another state."}, "notes": ["A learned potential took the relaxation's first steps, and DFT finished it. No distortion of lower symmetry was looked for, except any that an order of spins or orbitals brings, so the crystal may be unstable against one.", "The hull is built from a list of measured and predicted phases of these elements, in the same method. Most of those were relaxed by a learned potential and then loosely by DFT, which in a few left the potential's cell as it was.", "The states at the Fermi level are averaged over about 0.1 eV.", "A label such as Mg1 counts that element's sites, in the structure's order.", "The formation energy is relative to bcc Ba, hcp Mg and hcp Zn.", "Our list of phases has no other structure of this formula, so none was compared."], "caution": "Some of these results are doubtful; see the notes after them.", "values": {"formation_energy_eV_per_atom": -0.083, "energy_above_hull_meV_per_atom": 99, "cohesive_energy_eV_per_atom": 1.76, "band_gap_eV": 0.0, "states_at_fermi_level_per_eV_per_atom": 0.54, "unenhanced_sommerfeld_coefficient_mJ_per_K2_per_mol_of_atoms": 1.28, "density_g_per_cm3": 4.36, "volume_Å3_per_atom": 25.75, "magnetic_order": "none", "dimensions_of_bonding": 3, "is_polar": false, "nearest_neighbours_Å": {"Mg–Zn": 2.76, "Ba–Zn": 3.27}, "neighbours": {"Ba": "7 Zn at 3.27 to 3.71 Å, 7 Mg at 3.59 to 3.93 Å and 3 Ba (1 at 4.03 and 2 at 4.06 Å)", "Mg1": "6 Zn (2 at 2.81 and 4 at 2.86 Å) and 6 Ba (2 at 3.66 and 4 at 3.86 Å) [icosahedron]", "Mg2": "5 Zn (2 at 2.76, 1 at 2.86 and 2 at 3.38 Å), 2 Mg at 3.29 Å and 4 Ba (2 at 3.59 and 2 at 3.93 Å)", "Zn1": "3 Mg at 2.86 Å, 4 Zn (2 at 2.88 and 2 at 3.29 Å) and 4 Ba (2 at 3.27 and 2 at 3.71 Å)", "Zn2": "5 Mg (2 at 2.76, 1 at 2.81 and 2 at 3.38 Å), 2 Zn at 2.88 Å and 3 Ba (1 at 3.47 and 2 at 3.56 Å)"}, "lowest_mixture_of_other_formulas": [{"formula": "BaZn5", "space_group": "Cmcm", "share_of_atoms": 0.513, "formation_energy_eV_per_atom": -0.26, "structure_is_from": "the Materials Project"}, {"formula": "BaMg2", "space_group": "P6_3/mmc", "share_of_atoms": 0.385, "formation_energy_eV_per_atom": -0.097, "structure_is_from": "the Materials Project"}, {"formula": "BaMg9Zn2", "space_group": "I4_1/amd", "share_of_atoms": 0.103, "formation_energy_eV_per_atom": -0.113, "structure_is_from": "Alexandria"}], "energy_above_that_mixture_meV_per_atom": 99}, "structure": {"cell": {"a": 6.584, "b": 17.854, "c": 7.887}, "sites": [["Ba", "8f", 0, 0.1038, 0.4002], ["Mg", "4a", 0, 0, 0], ["Mg", "8e", 0.25, 0.2695, 0.25], ["Zn", "8e", 0.25, 0.4296, 0.25], ["Zn", "8f", 0, 0.1569, -0.0232]], "relaxed_in": "r²SCAN", "before_relaxation": {"source": "a calculated one from the Alexandria database", "space_group": "Cmce", "cell": {"a": 6.362, "b": 17.255, "c": 8.659}, "sites": [["Ba", "8f", 0, 0.1107, 0.4092], ["Mg", "4a", 0, 0, 0], ["Mg", "8e", 0.25, 0.2816, 0.25], ["Zn", "8e", 0.25, 0.445, 0.25], ["Zn", "8f", 0, 0.184, 0.0222]]}}, "notes_on_the_results": {"notes": ["The crystal's relaxation moved far from the starting structure.", "No lower state came from starting with parallel spins."]}, "run_times": {"relaxation_and_ground_state": ["The learned potential PET-MAD, first guess at the structure, which DFT may not use (18 atoms): 13 s on 4 vCPUs (AMD EPYC).", "r²SCAN single point, 2 runs (18 atoms): 26 s (72 k-points, light settings) and 73 s (24 k-points, spin-polarised) on 4 vCPUs (Intel Xeon).", "r²SCAN single point, 3 runs (18 atoms): from 21 s to 22 s (both of those: 72 k-points, spin-polarised, light settings) on 16 vCPUs (Intel Xeon), summing to 64 s.", "r²SCAN relaxation, 2 runs (18 atoms, 96 k-points): 9 s (2 steps) and 44 s (11 steps) on 16 vCPUs (Intel Xeon).", "r²SCAN single point with band energies (18 atoms, 120 k-points, bands at 110 k-points): 15 s on 16 vCPUs (AMD EPYC).", "Together these used 43 vCPU-minutes."]}}